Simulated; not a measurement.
{"formula": "SrAg2SiS4", "space_group": "I222", "property": "large polarons", "method": {"name": "r²SCAN, by Fröhlich's model and Feynman's solution of it, from the band masses, the Born charges and the vibrations at Γ", "program": "dft", "known_error": "In our tests on six simple semiconductors and halides, the electrons' coupling lay within 20% of the value that follows from measurements in five (listed by Devreese, arXiv:cond-mat/0004497) and was half of it in CuCl (whose measured phonon we took from memory), and holes, edges of d or f bands and compounds of Pb, Bi or Po weren't tested."}, "notes": ["Masses are in electron masses, at the polar phonons' energy from each band edge, and α is the Fröhlich coupling. The model leaves out short-range forces, which can trap a carrier whatever its α.", "Here k is in the reciprocal vectors of the cell that is given.", "The remaining notes are on the crystal's structure and ground state.", "r²SCAN puts Cu's and Ag's filled d levels too high, so such a compound's gap is typically 0.6 to 1.1 eV too narrow, and can close."], "caution": "Some of these results are doubtful; see the notes after them.", "structure": {"cell": {"a": 6.747, "b": 6.841, "c": 7.626}, "sites": [["Ag", "4i", 0, 0, 0.2966], ["Sr", "2b", 0.5, 0, 0], ["Si", "2d", 0, 0.5, 0], ["S", "8k", 0.1827, 0.3164, 0.8422]], "relaxed_in": "r²SCAN", "starting_structure": "a calculated one, made by putting other elements into a structure from the Materials Project or the Crystallography Open Database and relaxing it with the learned potential PET-OMat"}, "values": {"electron_frohlich_coupling": 1.25, "electron_polaron_binding_meV": 31, "electron_polaron_mass_m_e": 0.36, "hole_frohlich_coupling": 1.52, "hole_polaron_binding_meV": 38, "hole_polaron_mass_m_e": 0.57, "mean_longitudinal_polar_phonon_meV": 25}, "ground_state": {"method": "r²SCAN", "program": "dft", "energy_above_hull_meV_per_atom": 0, "magnetic_order": "none"}, "notes_on_the_results": {"notes": ["ε∞ is 5.74 and ε₀ is 12.3, and 1/ε∞ − 1/ε₀, as a mean over directions, is 0.0929. The longitudinal polar modes that screen most lie between 14 and 66 meV. One mean stands for them only roughly.", "Electrons, at Γ: the conductivity mass is 0.29, and α uses ⟨√m⟩² = 0.30. Summed over the polar modes, α is 1.25, and with a mean phonon of 25 meV the length √(ħ/2mω) is 22.9 Å. The polaron is bound by 31.2 meV, and its mass is 0.36.", "Holes, at the zone-boundary point k = (0, 0, 1): the conductivity mass is 0.43, and α uses ⟨√m⟩² = 0.44. Summed over the polar modes, α is 1.52, and with a mean phonon of 25 meV the length √(ħ/2mω) is 18.7 Å. The polaron is bound by 38.4 meV, and its mass is 0.57.", "With so narrow a calculated gap, ε∞ and a light band's mass can be far off, and the polarons' values with them."]}, "run_times": {"this_property": ["r²SCAN DFPT Γ-point phonons, permittivity and Born charges with their ground state (8 atoms, 96 k-points, further k-points of its own for the field's response): 96 s on 4 vCPUs (Intel Xeon Platinum 8488C).", "r²SCAN single point with band energies, 2 runs (8 atoms, 4×4×4 k-mesh, bands at 56 k-points): 8 to 27 s each on 4 vCPUs.", "Together these used 8.7 vCPU-minutes."]}}